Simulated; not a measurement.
{"title": "Y dissolved in Zr", "series": ["Guests in Zr, on the host's site", "Y in elemental metals, on the host's site"], "method": "Plane-wave PAW DFT in our DFT code, in a neutral periodic cell of the ideal crystal, of fixed size, at 0 K, with no zero-point energy or spin–orbit coupling. The learned potential PET-MAD-S 1.6 proposed starting structures, and gives none of the values. r²SCAN relaxed them with quicker settings: a 2×2×2 k-mesh, a smearing of 0.2 eV, coarser grids, larger cores for a host's late metals, and plane waves that fade out around 390 eV. r²SCAN's energies are single points at those structures, on a 5×5×4 mesh (interpolated from a coarser one) with that cutoff at 390 eV and a search for lower electronic and magnetic states, and are extrapolated from a smearing of 0.1 eV to none. PBEsol, RPBE and optB86b-vdW gave single points on the coarse mesh, with spin only where r²SCAN has moments and with those structures stretched to each one's own lattice, and take r²SCAN's correction for the mesh.", "definitions": "A solution energy is that of putting one guest atom in the crystal, and is positive where that costs energy. The guest comes from hexagonal close-packed Y. A removed host atom joins the host. A relaxation volume is by how much the defect would swell the crystal at a fixed shape (which the bulk modulus also assumes), from the cell's pressure. The strain energy is roughly what that swelling would take off the solution energy, and hasn't been taken off. A route's highest saddle includes the making of any vacancy, and so is its activation energy in equilibrium, along its easiest direction. Routes and sites that aren't listed aren't compared, and may be lower.", "known_errors": "These solution energies haven't been checked against measurements. In metals, solutes' activation energies by vacancies were on average 6% off the measured ones, and their differences 74%. That misses our mark for the differences. In tests, a final mesh 1.6 times as dense moved 9 solution energies by 0.03 eV on average (0.9% of their size, and 0.06 eV at most). Cells of twice the size moved 15 solution energies by 0.05 eV on average (1.4% of their size, and 0.19 eV at most). VASP in our DFT code's place moved 9 solution energies by 0.01 eV on average (0.3% of their size, and 0.03 eV at most).", "host": {"name": "Zr", "structure": "hexagonal close-packed", "space_group": "P6_3/mmc (194)", "r²SCAN lattice constants, Å": [3.245, 3.245, 5.155], "r²SCAN bulk modulus, GPa": 95, "supercell": "96 sites, at least 12.98 Å from their images"}, "sites": {"on the Zr site": {"solution energy, eV": {"r²SCAN": 0.27, "PBEsol": 0.25, "RPBE": 0.28, "optB86b-vdW": 0.24}, "agreement": "r²SCAN, PBEsol, RPBE and optB86b-vdW put it from 0.24 to 0.28 eV, a spread of 15% of r²SCAN's value.", "in r²SCAN": {"guest's nearest atoms' distances, Å": {"Zr": [3.24, 3.24, 3.24, 3.24, 3.24, 3.24, 3.29, 3.29, 3.29, 3.29, 3.29, 3.29]}, "guest's moment, μB": 0.0, "relaxation volume, Å³": 6.5, "those distances in the perfect crystal, Å": {"Zr": [3.19, 3.19, 3.19, 3.19, 3.19, 3.19, 3.24, 3.24, 3.24, 3.24, 3.24, 3.24]}, "guest's distance from the site, Å": 0.0, "largest move of a host atom, Å": 0.06, "strain energy of the fixed cell, eV": 0.01, "atoms around the guest (x y z from it, Å)": "Zr -1.67 -0.96 -2.60; Zr 0.00 1.93 -2.60; Zr 1.67 -0.97 -2.60; Zr 0.00 1.93 2.61; Zr -1.67 -0.96 2.61; Zr 1.67 -0.96 2.61; Zr 1.65 -2.84 0.00; Zr 3.29 -0.01 0.00; Zr -3.29 -0.01 0.00; Zr -1.65 -2.85 0.00; Zr -1.64 2.85 0.00; Zr 1.64 2.86 0.00"}}}, "compared": {"each route's highest saddle over the guest on its lowest site, eV": {"by vacancies": {"r²SCAN": 2.89, "PBEsol": 2.62, "RPBE": 2.59, "optB86b-vdW": 2.63}}}, "run_times": ["r²SCAN relaxation of the perfect supercell, in our DFT code (96 atoms): 91 s on 16 vCPUs (AMD EPYC).", "r²SCAN single points at the full cutoff, on the fine mesh with a search for lower electronic states, and on the coarse mesh, in our DFT code (96 atoms): 557 s on 16 vCPUs (AMD EPYC).", "single points in PBEsol, RPBE, optB86b-vdW, in our DFT code (96 atoms): 147 s on 8 vCPUs (AMD EPYC).", "relaxations of a reference crystal or molecule in each functional, in our DFT code, 4 runs (2 atoms): 6 to 22 s each on 8 vCPUs (AMD EPYC, Intel Xeon).", "a search for single sites' forms with the learned potential PET-MAD-S 1.6, which only proposes structures (96 atoms): 40 s on 4 vCPUs (AMD EPYC).", "r²SCAN relaxations of one site, in our DFT code (96 atoms): 183 s on 8 vCPUs (AMD EPYC 9755).", "r²SCAN single points at the full cutoff, on the fine mesh with a search for lower electronic states, and on the coarse mesh, in our DFT code (96 atoms): 35 s on one H100.", "single points in PBEsol, RPBE, optB86b-vdW, in our DFT code (96 atoms): 10 s on one H100."]}